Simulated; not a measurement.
{"formula": "CuPdPtSe4", "space_group": "Imma", "property": "relaxed structure and formation energy", "method": {"name": "r²SCAN", "program": "dft", "known_error": "On compounds other than oxides and halides in our tests, it missed measured formation enthalpies by 0.06 eV per atom and volumes by 1.6% on average. Its competing phases and elements may have used any of our builds. Put on one zero, their energies agreed within 0.13 meV per atom in nine of ten, but about one magnetic run in fifty ended in another state."}, "notes": ["A learned potential took the relaxation's first steps, and DFT finished it. No distortion of lower symmetry was looked for, except any that an order of spins or orbitals brings, so the crystal may be unstable against one.", "The values with spin–orbit coupling rest on a further run, with no atom moved. All the others leave it out.", "The hull is built from a list of measured and predicted phases of these elements, in the same method. Most of those were relaxed by a learned potential and then loosely by DFT, which in a few left the potential's cell as it was.", "In our tests the cohesive energies of 22 transition metals missed by 0.4 eV per atom on average, and a compound carries its elements' errors in proportion.", "The states at the Fermi level are averaged over about 0.1 eV.", "A label such as Se1 counts that element's sites, in the structure's order.", "Our list of phases has no other structure of this formula, so none was compared."], "structure": {"cell": {"a": 7.318, "b": 7.449, "c": 10.533}, "sites": [["Cu", "4e", 0, 0.25, 0.6346], ["Pd", "4c", 0.25, 0.25, 0.25], ["Pt", "4a", 0, 0, 0], ["Se", "8h", 0, 0.0153, 0.2388], ["Se", "8i", 0.2335, 0.25, 0.0064]], "relaxed_in": "r²SCAN", "before_relaxation": {"source": "a calculated one from the Alexandria database", "space_group": "Imma", "cell": {"a": 7.392, "b": 7.529, "c": 10.644}, "sites": [["Cu", "4e", 0, 0.25, 0.634], ["Pd", "4c", 0.25, 0.25, 0.25], ["Pt", "4a", 0, 0, 0], ["Se", "8h", 0, 0.0166, 0.2381], ["Se", "8i", 0.2322, 0.25, 0.0075]]}}, "values": {"formation_energy_eV_per_atom": -0.34, "energy_above_hull_meV_per_atom": 26, "cohesive_energy_eV_per_atom": 3.74, "band_gap_eV": 0.0, "states_at_fermi_level_per_eV_per_atom": 0.47, "unenhanced_sommerfeld_coefficient_mJ_per_K2_per_mol_of_atoms": 1.1, "density_g_per_cm3": 7.88, "volume_Å3_per_atom": 20.5, "magnetic_order": "none", "formation_energy_with_spin_orbit_eV_per_atom": -0.335, "band_gap_with_spin_orbit_eV": 0.0, "states_at_fermi_level_with_spin_orbit_per_eV_per_atom": 0.47, "dimensions_of_bonding": 3, "is_polar": false, "nearest_neighbours_Å": {"Cu–Se": 2.38, "Pt–Se": 2.52, "Pd–Se": 2.53}, "neighbours": {"Cu": "4 Se (2 at 2.38 and 2 at 2.45 Å) [CuSe₄ tetrahedron, angles 105 to 112°]", "Pd": "6 Se (4 at 2.53 and 2 at 2.57 Å) [PdSe₆ octahedron, angles 85 to 95°]", "Pt": "6 Se (2 at 2.52 and 4 at 2.53 Å) [PtSe₆ octahedron, angles 85 to 95°]", "Se1": "1 Cu at 2.38 Å, 1 Pt at 2.52 Å and 2 Pd at 2.53 Å", "Se2": "1 Cu at 2.45 Å, 2 Pt at 2.53 Å and 1 Pd at 2.57 Å"}, "shortest_distances_of_other_pairs_Å": {"Pd–Pd": 3.66, "Pd–Pt": 3.71, "Pt–Pt": 3.72}, "lowest_mixture_of_other_formulas": [{"formula": "PtSe2", "space_group": "P-3m1", "share_of_atoms": 0.429, "formation_energy_eV_per_atom": -0.458, "structure_is_from": "the Materials Project"}, {"formula": "CuSe", "space_group": "P-3m1", "share_of_atoms": 0.286, "formation_energy_eV_per_atom": -0.203, "structure_is_from": "our own calculations"}, {"formula": "PdSe", "space_group": "P4_2/m", "share_of_atoms": 0.286, "formation_energy_eV_per_atom": -0.389, "structure_is_from": "the Materials Project"}], "energy_above_that_mixture_meV_per_atom": 26}, "notes_on_the_results": {"notes": ["Through its 4 Se, Cu shares corners with 6 Pd and 6 Pt. Through its 6 Se, Pd shares edges with 2 Pd and 4 Pt, and corners with 6 Cu. Through its 6 Se, Pt shares edges with 4 Pd and 2 Pt, and corners with 6 Cu.", "The formation energy is relative to fcc Cu, fcc Pd (ferromagnetic in r²SCAN, unlike the real metal; the moments lower that metal by about 10 meV per Pd atom), fcc Pt and trigonal Se.", "No lower state came from starting with parallel or opposed spins."]}, "run_times": {"relaxation_and_ground_state": ["The learned potential PET-MAD, first guess at the structure, which DFT may not use (14 atoms): 11 s on 4 vCPUs (AMD EPYC).", "r²SCAN single point, 3 runs (14 atoms): from 14 s (5×5×5 k-mesh, light settings) to 23 s (3×3×3 k-mesh, spin-polarised) on 4 vCPUs (AMD EPYC), summing to 51 s.", "r²SCAN single point, 9 runs: from 7 s (14 atoms, 5×5×5 k-mesh, spin-polarised, light settings) to 37 s (28 atoms, 64 k-points, spin-polarised, light settings) on 16 vCPUs, summing to 3.1 min.", "r²SCAN relaxation, 2 runs (14 atoms, 4 steps): 12 s (5×5×5 k-mesh) and 27 s (300 k-points) on 16 vCPUs.", "r²SCAN single point with band energies (14 atoms, 192 k-points, bands at 153 k-points): 30 s on 16 vCPUs (AMD EPYC).", "r²SCAN single point with density of states (14 atoms, 4×4×4 k-mesh, 8×8×8 k-mesh for the density of states): 13 s on 16 vCPUs (AMD EPYC).", "r²SCAN+SOC single point with density of states (14 atoms, 4×4×4 k-mesh, 8×8×8 k-mesh for the density of states): 40 s on 16 vCPUs (AMD EPYC).", "Together these used 86 vCPU-minutes."]}}